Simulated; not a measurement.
{"formula": "C24H18Cu2I2N4O3", "space_group": "C2", "property": "doping limits", "method": {"name": "r²SCAN+rVV10 supercells of the charged native defects, at one k-point, corrected for their size, and set against HSE06's band edges", "program": "VASP 6.6.1, with our DFT code for the band edges and the permittivity, and pydefect 0.10.1 for the correction", "known_error": "Where two crystals' limits differed by 0.75 eV or more, the one with the lower value had reached the higher measured carrier density in 26 of 26 p-type pairs, mostly against three oxides, and 36 of 47 n-type ones, and in wide gaps the limits can be too hopeful by 0.7 eV or more."}, "notes": ["A limit is the Fermi level at which the first of these native defects costs nothing, and says nothing of whether a dopant dissolves or is shallow. The growth may be as rich in I as the element is at 0 K, and isn't limited by the hot gas.", "The remaining notes are on the crystal's structure and ground state.", "r²SCAN binds monovalent Cu in halides too weakly against divalent Cu and the metal, by 0.3 to 0.5 eV for each Cu atom in our tests against measurement. So it makes the real CuCl, CuBr and CuI unstable, and halides with less Cu too stable.", "r²SCAN+rVV10 puts Cu's and Ag's filled d levels too high, so such a compound's gap is typically 0.6 to 1.1 eV too narrow, and can close."], "values": {"host_band_gap_eV": 2.38, "p_type_limit_above_valence_band_eV": null, "n_type_limit_below_conduction_band_eV": null, "growth_for_these_limits": "the one that needs the least gas", "are_only_lower_bounds": true}, "structure": {"cell": {"a": 31.136, "b": 4.059, "c": 8.848, "beta": 98.56}, "sites": [["N", "4c", 0.1059, 0, 0.6187], ["N", "4c", 0.1987, 0.5631, 0.237], ["H", "4c", 0.0077, 0.6583, 0.2894], ["H", "4c", 0.0391, 0.4168, 0.5349], ["H", "4c", 0.0604, 0.1053, 0.0832], ["H", "4c", 0.0897, 0.5744, 0.2151], ["H", "4c", 0.1089, 0.8744, 0.9093], ["H", "4c", 0.1327, 0.8896, 0.6755], ["H", "4c", 0.1492, 0.3613, 0.0828], ["H", "4c", 0.1878, 1.0008, 0.5515], ["H", "4c", 0.2428, 0.7831, 0.4039], ["Cu", "4c", 0.2442, 0.4677, 0.1034], ["C", "4c", 0.0174, 0.4808, 0.7519], ["C", "4c", 0.0237, 0.394, 0.9051], ["C", "4c", 0.044, 0.3507, 0.6544], ["C", "4c", 0.0565, 0.176, 0.9636], ["C", "4c", 0.0774, 0.1353, 0.7117], ["C", "4c", 0.0835, 0.0491, 0.8665], ["C", "4c", 0.0976, 0.9514, 0.465], ["C", "4c", 0.1234, 0.621, 0.2609], ["C", "4c", 0.1338, 0.8024, 0.3951], ["C", "4c", 0.1564, 0.5032, 0.1873], ["C", "4c", 0.1776, 0.8554, 0.4497], ["C", "4c", 0.2086, 0.7339, 0.3674], ["O", "2a", 0, 0.5618, 0], ["O", "4c", 0.0636, 0.0256, 0.3835], ["I", "4c", 0.2013, 0.484, 0.8271]], "relaxed_in": "r²SCAN+rVV10", "starting_structure": "a measured one from the Crystallography Open Database"}, "ground_state": {"method": "r²SCAN+rVV10", "program": "our DFT code", "energy_above_hull_meV_per_atom": 227, "magnetic_order": "none"}, "notes_on_the_results": {"notes": ["The limits are from vacancies of N, H, Cu, C, O and I; interstitial N, H, Cu, C, O and I; the antisites N on H, N on Cu, N on C, N on O, N on I, H on N, H on Cu, H on C, H on O, H on I, Cu on N, Cu on H, Cu on C, Cu on O, Cu on I, C on N, C on H, C on Cu, C on O, C on I, O on N, O on H, O on Cu, O on C, O on I, I on N, I on H, I on Cu, I on C and I on O. Of the sites of H and C, only three each were calculated. Net charges are in brackets, with any spin. The elements' usual charges are no guide here, so each is taken with its electrons paired at growing charges of both signs, up to one that is too great for it, and beyond 4 only as far as its ions' full charges lead. Unpaired electrons are tried where one of those states has a level for them. A listed state needn't be the defect's stable one anywhere in the gap, and at a high charge may include carriers that the host traps beside it. A defect that rebuilds its bonds in a way that wasn't calculated may cost less, which would make a limit too hopeful. The supercell has 159 atoms, and its images lie 8.8 Å apart. There, at one mean-value k-point, away from Γ, VASP relaxed 623 defect structures with PBEsol, and then, with r²SCAN+rVV10, each defect's best at each charge that it held. A relaxation stops, often at its first step in the second functional, once it is predicted to gain under 4 meV more in the first or 8 meV in the second, and that gain is counted. One that runs out of steps may have up to 50 meV left. The size correction (after Kumagai and Oba) uses a static permittivity of 3.8 to 5.5 by axis.", "Aligned by the mean electrostatic potential, HSE06's valence-band top lies 0.61 eV below r²SCAN+rVV10's, and its conduction-band bottom 0.32 eV above r²SCAN+rVV10's, whose gap is 1.44 eV with the supercell's settings. These values leave out spin–orbit coupling, which narrows the ground state's gap by 0.04 eV. The chemical potentials are bounded by the crystal's competing phases, calculated in our DFT code with r²SCAN+rVV10 at 0 K, and by H₂, N₂ and O₂ at 1000 K and 1 bar, with free energies from CODATA and the NIST-JANAF tables. Any lower form of its own formula is ignored. These energies put the crystal 227 meV per atom above its competing phases of other formulas, so it is taken as level with them, which narrows the chemical potentials' range or fixes them. No growth is in equilibrium with so unstable a crystal. Its own atoms' chemical potentials are on average 0.23 eV higher than those that are used, and one element's may be many times that, which could shift a limit either way.", "p-type limit: not settled, since a calculation gave no energy for H on Cu (2+), I on Cu (2+) and I on Cu (4+), which might pin first. The structures that did settle put it at 0.65 eV or more, counted from the valence-band top into the gap. With the Fermi level at that value, N on C (+) costs nothing. This is with chemical potentials, counted from the elements at 0 K, of −0.54 eV for N, −0.33 eV for H, 0.00 eV for Cu, 0.00 eV for C, −2.55 eV for O and −1.15 eV for I, in equilibrium with elemental C, elemental Cu, solid NH₄I from the Materials Project, solid NH₃·H₂O, solid (NH₄)₂CO₃·H₂O from OQMD and solid H₂O from the Materials Project. By these energies the crystal can't form from H₂, N₂ and O₂ at 1000 K and 1 bar (−0.71 eV for H, −1.03 eV for N and −1.10 eV for O), so the growth that needs the least of those gases is taken, whether or not it is the best. For p-type doping it is usually the worst. The limit depends on how stable solid (NH₄)₂CO₃·H₂O really is, for which only a predicted structure was used.", "In that growth, with the Fermi level at the valence-band top, the formation energies, in the order in which the donors would pin it, are −0.65 eV for N on C (+), −0.57 eV for Cu on O (+), −0.43 eV for H on O (+), −0.13 eV for interstitial H (+), 0.17 eV for the I vacancy (+), 0.51 eV for N on O (+), 0.73 eV for interstitial Cu (+), 1.09 eV for C on N (+), 1.48 eV for O on N (+), 1.73 eV for O on C (+, spin 1/2), 1.74 eV for Cu on C (+), 1.98 eV for I on O (+), 2.14 eV for O on H (+), 4.47 eV for I on C (2+, spin 1/2), 2.31 eV for interstitial I (+), 4.94 eV for Cu on N (2+), 3.05 eV for interstitial N (+), 3.24 eV for N on H (+, spin 1/2), 6.72 eV for I on N (2+), 3.37 eV for C on I (+), 4.70 eV for C on H (+), 4.71 eV for C on Cu (+) and 5.34 eV for I on C (+). For a lower form of I on C (+) there is only a rough estimate from PBEsol, by which it would pin the Fermi level later. N on C (+) has 1 H at 1.04 Å, where C had 1 H at 1.08 Å.", "n-type limit: not settled, since a calculation gave no energy for the I vacancy (3−), interstitial O (2−), interstitial O (4−), N on Cu (2−), N on I (2−) and H on Cu (4−), which might pin first. The structures that did settle put it at 0.88 eV or more, counted from the conduction-band bottom into the gap. With the Fermi level at that value, the Cu vacancy (−) costs nothing. This is in the same growth. The limit depends on how stable solid (NH₄)₂CO₃·H₂O really is, for which only a predicted structure was used.", "In that growth, with the Fermi level at the conduction-band bottom, the formation energies, in the order in which the acceptors would pin it, are −0.88 eV for the Cu vacancy (−), −0.46 eV for H on Cu (−, spin 1/2), −0.03 eV for O on H (−), 0.12 eV for C on N (−), 0.26 eV for H on Cu (2−), 0.24 eV for the H vacancy (−), 0.24 eV for N on O (−), 0.39 eV for the N vacancy (−), 0.46 eV for O on I (−), 0.63 eV for interstitial H (−), 0.76 eV for H on O (−), 1.65 eV for I on Cu (2−), 0.92 eV for the I vacancy (−), 1.29 eV for O on Cu (−), 2.69 eV for Cu on N (2−), 1.37 eV for H on C (−), 1.82 eV for O on N (−), 1.84 eV for interstitial I (−), 2.08 eV for Cu on N (−, spin 1/2), 4.50 eV for the C vacancy (2−), 2.36 eV for interstitial N (−), 2.52 eV for interstitial Cu (−), 2.63 eV for Cu on O (−), 2.97 eV for N on C (−), 2.99 eV for N on H (−, spin 1/2), 3.45 eV for the C vacancy (−, spin 1/2), 3.47 eV for C on I (−), 3.69 eV for Cu on C (−), 3.79 eV for C on Cu (−) and 4.45 eV for C on H (−). Where a defect costs more at a greater charge, by these energies it never takes that charge with the Fermi level in the gap. For interstitial C (2−), N on H (2−), H on N (2−), a lower form of Cu on C (−) and I on C (−) there is only a rough estimate from PBEsol, by which each would pin the Fermi level later. Around the Cu vacancy (−), its nearest N (at first 2.01 Å away) moves about 0.1 Å outwards.", "The N vacancy (+), the H vacancy (+), the Cu vacancy (+), the C vacancy (2+), the C vacancy (+), the O vacancy (2+), the O vacancy (+), the I vacancy (3+), the I vacancy (2+), interstitial N (3+), interstitial N (2+), interstitial H (3+), interstitial H (2+), interstitial Cu (3+), interstitial Cu (2+), interstitial C (2+), interstitial C (+), interstitial O (2+), interstitial I (3+), interstitial I (2+), N on H (2+), N on H (4+), N on Cu (2+), N on C (3+), N on C (2+), N on O (3+), N on O (2+), N on I (2+), N on I (+), H on N (2+), H on N (+), H on Cu (4+), H on C (+), H on O (3+), H on O (2+), H on I (2+), H on I (+), Cu on N (4+), Cu on N (3+), Cu on H (2+), Cu on H (+), Cu on C (3+), Cu on C (2+), Cu on O (3+), Cu on O (2+), Cu on I (2+), C on N (3+), C on N (2+), C on H (3+), C on H (2+), C on Cu (3+), C on O (2+), C on O (+), C on I (3+), C on I (2+), O on N (3+), O on N (2+), O on H (3+), O on H (2+), O on Cu (+), O on C (2+), O on I (+), I on N (4+), I on N (3+), I on H (2+), I on H (+), I on C (3+), I on O (3+) and I on O (2+) are left out, since each doesn't hold that charge here, and takes electrons from the valence band or from distant atoms. The N vacancy (3−), the N vacancy (2−), the H vacancy (3−), the H vacancy (2−), the Cu vacancy (3−), the Cu vacancy (2−), the C vacancy (4−), the C vacancy (3−), the O vacancy (2−), the O vacancy (−), interstitial N (3−), interstitial N (2−), interstitial H (3−), interstitial H (2−), interstitial Cu (3−), interstitial Cu (2−), interstitial C (4−), interstitial C (3−), interstitial I (3−), N on H (4−), N on H (3−), N on Cu (4−), N on Cu (3−), N on C (3−), N on C (2−), N on O (3−), N on O (2−), N on I (4−), H on N (4−), H on C (3−), H on O (3−), H on O (2−), H on I (2−), H on I (−), Cu on N (4−), Cu on N (3−), Cu on H (2−), Cu on H (−), Cu on C (3−), Cu on C (2−), Cu on O (3−), Cu on O (2−), Cu on I (2−), Cu on I (−), C on N (3−), C on N (2−), C on H (3−), C on H (2−), C on Cu (3−), C on Cu (2−), C on O (2−), C on O (−), C on I (3−), C on I (2−), O on N (3−), O on N (2−), O on H (3−), O on H (2−), O on Cu (3−), O on Cu (2−), O on C (2−), O on C (−), O on I (3−), O on I (2−), I on N (2−), I on N (−), I on H (2−), I on H (−), I on Cu (4−), I on Cu (3−), I on C (3−) and I on O (−) are left out, since each doesn't hold that charge here, and gives electrons to the conduction band or to distant atoms. Interstitial O (+), N on H (3+), N on Cu (+), H on Cu (3+), Cu on N (+), Cu on I (+), C on Cu (2+), I on N (+), H on N (3−), H on C (2−), I on Cu (−) and I on C (2−) are left out, since each gave no energy, so a limit may in truth lie deeper in the gap. Whether a defect holds a charge was tested only in PBEsol or r²SCAN, so a state that is left out might be held with the Fermi level between r²SCAN's band edge and HSE06's. One of the runs for each of the H vacancy (+), the C vacancy (2+), interstitial N (+), interstitial H (+), interstitial H (3+), interstitial C (2+), interstitial O (2+), interstitial I (+), interstitial I (3+), N on H (2+), N on H (4+), N on O (+), H on N (2+), H on Cu (4+), H on C (+), H on O (+), H on O (3+), H on I (2+), Cu on N (4+), Cu on H (2+), Cu on C (+), Cu on C (3+), Cu on I (2+), C on N (+), C on Cu (+), C on O (2+), O on H (+), O on Cu (+), O on C (2+), I on N (2+), I on N (4+), I on H (2+), I on C (3+), I on O (3+), the N vacancy (−), the N vacancy (3−), the H vacancy (−), the C vacancy (2−), the C vacancy (4−), interstitial N (−), interstitial N (3−), interstitial H (−), interstitial H (3−), interstitial Cu (3−), interstitial C (2−), interstitial I (−), interstitial I (3−), N on H (2−), N on H (4−), N on Cu (4−), N on C (−), N on I (4−), H on N (2−), H on N (4−), H on C (−), H on C (3−), H on O (−), Cu on N (2−), Cu on N (4−), Cu on H (2−), Cu on C (−), Cu on C (3−), Cu on O (−), C on H (−), C on I (3−), O on N (−), O on C (2−), I on N (2−), I on Cu (4−), I on C (−), I on C (3−) and I on O (−) gave no usable energy, so a cheaper form may have been missed. A hole or an electron in a wide orbital that is made of a band's own states is taken to move with that band's edge from r²SCAN to HSE06. The formation energies above include that change, which is 1.22 eV for C on H (+), 1.22 eV for I on N (2+), 0.65 eV for the C vacancy (2−), 0.65 eV for interstitial Cu (−), 0.65 eV for N on C (−), 0.65 eV for H on Cu (2−), 0.32 eV for H on Cu (−, spin 1/2), 0.65 eV for H on O (−), 0.65 eV for Cu on N (2−), 0.32 eV for Cu on N (−, spin 1/2), 0.65 eV for Cu on C (−) and 0.65 eV for Cu on O (−).", "The remaining notes are on the crystal's structure and ground state.", "Its volume ends 5% smaller than in the measured structure from which it began. The calculation leaves out thermal and zero-point expansion."]}, "run_times": {"this_property": ["Our DFT code, r²SCAN single point, 2 runs (53 atoms): 20 s (36 k-points) and 31 s (80 k-points) on 16 vCPUs (AMD EPYC).", "Our DFT code, r²SCAN single point with band energies, 2 runs (53 atoms, 36 k-points): 21 s (bands at 10 k-points) and 31 s (bands at 50 k-points) on 16 vCPUs (AMD EPYC).", "Our DFT code, HSE06 single point with band energies (53 atoms, 49 k-points, bands at 1 k-point): 9.3 min on 32 vCPUs (Intel Xeon).", "Our DFT code, r²SCAN single point with band energies (53 atoms, 49 k-points, bands at 4 k-points): 17 s on 16 vCPUs (AMD EPYC).", "Our DFT code, r²SCAN DFPT Γ-point phonons, permittivity and Born charges with their ground state (53 atoms, 48 k-points, further k-points of its own for the field's response): 9.4 min on 16 vCPUs (AMD EPYC).", "pydefect, finite-size charge corrections, 510 runs: 2 to 6 s each on 4 vCPUs, summing to 28 min.", "Its runs, timed or not, include those on the perfect crystal, and any on an element, but not those behind its hull of competing phases."]}}